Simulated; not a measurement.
{"material": "amorphous La₀.₉Si₀.₁O₁.₅₅ on 4H-SiC", "family": "amorphous insulators on GaN and silicon carbide", "design": {"channel": "4H-SiC", "host": "La", "guest": "Si", "share": 0.1, "nitrogen": 0}, "what": "one cell of amorphous La₀.₉Si₀.₁O₁.₅₅", "formula": "La34O59Si4", "method": "Quenched from the melt with the learned potential PET-MAD, which also gave the vibrations, and relaxed with its cell in r²SCAN (our DFT code). The gap with vibrations is from one snapshot, so its difference from the gap at rest is noisy. A gap is at Γ. It passes over one filled level for every 20 anions, and up to as many empty ones that are spread over fewer than ten atoms. The optical permittivity is from r²SCAN in VASP.", "check_against_measurements": {"summary": "Barriers for holes were compared with 18 photoemission values from three groups, mostly of simple oxides on GaN. A change of insulator within one group's values was 0.63 eV off, against 1.03 eV for predicting no change, but among the metal oxides alone it was hardly better than predicting no change. Barriers for electrons failed the same check (1.6 eV off, no better than no change), and oxynitrides, the interface's own dipole and the other properties are unchecked.", "properties": {"barrier for holes": {"bar": "missed, with an error in a change of 0.63 eV, where 0.5 was allowed and predicting no change gives 1.03", "least_change_taken_as_resolved": "0.65 eV"}}, "failed": {"barrier for electrons": "an error in a change of 1.63 eV, against a bar of 0.50 and 1.60 for predicting no change"}}, "known_limit": "Against 12 measured cases on GaN and SiC, ten of this method's conduction edges were within about 0.8 eV, as often high as low. MgO's was about 3 eV too low, and that of an oxide of Al and Ti 1.5 eV too high. So a change in the barrier for electrons between insulators was no better than predicting none.", "caveats": ["By our own rule, a cell is partly crystallised if its cations' strongest Bragg peak is over half a perfect crystal's. Glassy ones have 0.15 to 0.4 of it, and some lie between.", "The hybrid's gaps of these glasses can miss those of real films by about 2 eV either way. Silica's is 9.9 eV against a measured 8.9 (Afanas'ev and Stesmans, 2000), and MgO's barriers on GaN are 2.3 eV for holes and 0.1 for electrons, against a measured 1.2 and 2.8 (Supardan and colleagues, 2019)."], "quench_ps": 13.8, "partly_crystallised": false, "density_g_cm3": 5.742, "optical_permittivity_zz": 3.913, "gap_ev": {"r2scan": 3.887, "hse06": 4.877, "dielectric_dependent_pbe0": 5.663, "dielectric_dependent_pbe0_with_vibrations": 5.337}, "cations": {"La": {"anions_around": 6.412, "median_bond_angstrom": 2.458}, "Si": {"anions_around": 4.0, "median_bond_angstrom": 1.633}}, "largest_force_left_ev_angstrom": 0.037, "structure_from_learned_potential": {"lattice_angstrom": [[11.839, 0.0, 0.0], [0.0, 11.839, 0.0], [0.0, 0.0, 11.839]], "sites_fractional": [["O", 0.2281, 0.0295, 0.3101], ["O", 0.5032, 0.994, 0.1151], ["O", 0.1357, 0.1414, 0.5968], ["O", 0.4693, 0.024, 0.375], ["La", 0.1181, 0.9483, 0.703], ["Si", 0.5479, 0.8681, 0.0728], ["O", 0.7859, 0.9823, 0.3905], ["La", 0.0451, 0.3034, 0.481], ["La", 0.3147, 0.0953, 0.5059], ["O", 0.6921, 0.1779, 0.6499], ["O", 0.6278, 0.242, 0.3693], ["La", 0.6229, 0.0544, 0.4923], ["O", 0.9641, 0.9606, 0.8413], ["O", 0.1347, 0.6324, 0.4813], ["O", 0.2693, 0.4831, 0.1065], ["La", 0.7456, 0.3691, 0.5574], ["Si", 0.2307, 0.5205, 0.9775], ["O", 0.7996, 0.5153, 0.1259], ["La", 0.7992, 0.8302, 0.551], ["La", 0.4853, 0.1646, 0.2434], ["O", 0.0243, 0.1513, 0.3285], ["O", 0.0262, 0.2223, 0.0335], ["La", 0.8219, 0.8183, 0.8738], ["O", 0.7684, 0.7292, 0.3779], ["La", 0.1881, 0.2097, 0.2264], ["La", 0.8653, 0.1018, 0.6993], ["La", 0.2917, 0.7347, 0.5624], ["O", 0.6931, 0.4997, 0.4052], ["La", 0.2001, 0.28, 0.7468], ["O", 0.1369, 0.4136, 0.6238], ["O", 0.6017, 0.2541, 0.0995], ["Si", 0.7566, 0.6073, 0.7193], ["O", 0.4155, 0.5672, 0.5529], ["La", 0.7933, 0.8649, 0.222], ["La", 0.9766, 0.422, 0.132], ["La", 0.8769, 0.5678, 0.3543], ["La", 0.5718, 0.6685, 0.4344], ["O", 0.5495, 0.3869, 0.8555], ["La", 0.2765, 0.7631, 0.8755], ["O", 0.5591, 0.4919, 0.0684], ["O", 0.8418, 0.1612, 0.9152], ["La", 0.0435, 0.5739, 0.6463], ["La", 0.4375, 0.6253, 0.1279], ["La", 0.9947, 0.0148, 0.0242], ["La", 0.2107, 0.5532, 0.3152], ["O", 0.299, 0.9463, 0.7973], ["O", 0.3547, 0.218, 0.8632], ["O", 0.8752, 0.2186, 0.516], ["O", 0.3567, 0.2659, 0.6098], ["O", 0.344, 0.1926, 0.1041], ["O", 0.121, 0.379, 0.3036], ["O", 0.9866, 0.8568, 0.2681], ["O", 0.3529, 0.5697, 0.9252], ["O", 0.954, 0.9496, 0.5847], ["O", 0.1996, 0.4091, 0.9078], ["La", 0.6536, 0.4172, 0.2327], ["La", 0.0549, 0.9725, 0.4063], ["O", 0.4482, 0.8155, 0.9943], ["O", 0.6093, 0.8582, 0.545], ["La", 0.0829, 0.7555, 0.1255], ["O", 0.1537, 0.7454, 0.7192], ["O", 0.7409, 0.9289, 0.7346], ["O", 0.4011, 0.7611, 0.4027], ["O", 0.8626, 0.3606, 0.2791], ["Si", 0.9465, 0.2535, 0.9218], ["O", 0.037, 0.5889, 0.226], ["O", 0.3393, 0.2453, 0.3566], ["O", 0.1413, 0.6242, 0.973], ["O", 0.6631, 0.6292, 0.6222], ["O", 0.8164, 0.0504, 0.1448], ["O", 0.2114, 0.9146, 0.5263], ["O", 0.1733, 0.9217, 0.024], ["O", 0.5599, 0.7895, 0.1864], ["O", 0.5349, 0.0571, 0.8711], ["O", 0.898, 0.378, 0.9484], ["O", 0.7914, 0.4767, 0.7332], ["La", 0.6761, 0.0992, 0.003], ["La", 0.5135, 0.2218, 0.7319], ["O", 0.8649, 0.6916, 0.7014], ["O", 0.2635, 0.7164, 0.204], ["O", 0.4154, 0.7334, 0.7331], ["La", 0.434, 0.3884, 0.4713], ["O", 0.9103, 0.8334, 0.046], ["La", 0.4961, 0.5495, 0.7316], ["La", 0.8301, 0.169, 0.3111], ["La", 0.7159, 0.4649, 0.9444], ["La", 0.5303, 0.9024, 0.7353], ["O", 0.5591, 0.3892, 0.6152], ["O", 0.6704, 0.8845, 0.0129], ["O", 0.4696, 0.5216, 0.2984], ["O", 0.926, 0.4754, 0.5153], ["La", 0.3589, 0.8871, 0.2734], ["O", 0.6968, 0.643, 0.8408], ["O", 0.007, 0.2331, 0.801], ["La", 0.4185, 0.3499, 0.9986], ["La", 0.3512, 0.0451, 0.959], ["O", 0.4742, 0.0496, 0.6226]]}, "structure_after_r2scan": {"lattice_angstrom": [[11.681, -0.259, 0.012], [-0.259, 12.117, -0.099], [0.012, -0.099, 11.814]], "sites_fractional": [["O", 0.2254, 0.0261, 0.3018], ["O", 0.5035, 0.9977, 0.1174], ["O", 0.1366, 0.1176, 0.6239], ["O", 0.4669, 0.0219, 0.3777], ["La", 0.1159, 0.9358, 0.7013], ["Si", 0.5454, 0.8765, 0.0703], ["O", 0.7864, 0.9812, 0.3899], ["La", 0.0379, 0.326, 0.4641], ["La", 0.3096, 0.0913, 0.5092], ["O", 0.6929, 0.1814, 0.653], ["O", 0.6369, 0.2328, 0.3713], ["La", 0.622, 0.0512, 0.4959], ["O", 0.9684, 0.961, 0.8384], ["O", 0.1467, 0.6254, 0.4836], ["O", 0.2759, 0.4864, 0.1012], ["La", 0.7425, 0.3694, 0.5542], ["Si", 0.2389, 0.523, 0.9728], ["O", 0.8036, 0.5132, 0.1425], ["La", 0.7868, 0.8291, 0.5531], ["La", 0.4858, 0.1614, 0.248], ["O", 0.0276, 0.1514, 0.334], ["O", 0.0342, 0.2233, 0.0294], ["La", 0.8153, 0.827, 0.8697], ["O", 0.7579, 0.7299, 0.3743], ["La", 0.1902, 0.2067, 0.229], ["La", 0.8725, 0.1069, 0.6927], ["La", 0.2984, 0.7384, 0.5649], ["O", 0.6945, 0.499, 0.4052], ["La", 0.1934, 0.2755, 0.745], ["O", 0.1405, 0.4095, 0.617], ["O", 0.6042, 0.2555, 0.1039], ["Si", 0.7629, 0.6095, 0.7196], ["O", 0.4134, 0.571, 0.5604], ["La", 0.7878, 0.8657, 0.2217], ["La", 0.9843, 0.4202, 0.1399], ["La", 0.8771, 0.581, 0.3525], ["La", 0.5654, 0.6562, 0.4332], ["O", 0.5509, 0.3906, 0.8572], ["La", 0.2758, 0.7628, 0.8789], ["O", 0.5617, 0.4924, 0.0714], ["O", 0.8496, 0.1449, 0.9152], ["La", 0.0484, 0.5702, 0.6486], ["La", 0.4455, 0.6279, 0.1245], ["La", 0.9958, 0.015, 0.0235], ["La", 0.2244, 0.5691, 0.3106], ["O", 0.3049, 0.938, 0.7957], ["O", 0.3474, 0.2126, 0.8631], ["O", 0.8774, 0.2232, 0.5172], ["O", 0.35, 0.2606, 0.6129], ["O", 0.3459, 0.1924, 0.1051], ["O", 0.1379, 0.3838, 0.2969], ["O", 0.9826, 0.8426, 0.2711], ["O", 0.3608, 0.5853, 0.9276], ["O", 0.95, 0.9458, 0.5809], ["O", 0.223, 0.4118, 0.8976], ["La", 0.6517, 0.4146, 0.2348], ["La", 0.0487, 0.9705, 0.4034], ["O", 0.4438, 0.8254, 0.9905], ["O", 0.5937, 0.8564, 0.5455], ["La", 0.0762, 0.7516, 0.1181], ["O", 0.1563, 0.7349, 0.7167], ["O", 0.7371, 0.9322, 0.7295], ["O", 0.3851, 0.7363, 0.3858], ["O", 0.879, 0.3577, 0.2906], ["Si", 0.9438, 0.2497, 0.9262], ["O", 0.0416, 0.5897, 0.2266], ["O", 0.3419, 0.2393, 0.3617], ["O", 0.1382, 0.611, 0.9692], ["O", 0.6674, 0.6307, 0.623], ["O", 0.8202, 0.0495, 0.1476], ["O", 0.2126, 0.9078, 0.5155], ["O", 0.1694, 0.9205, 0.0204], ["O", 0.56, 0.7979, 0.1807], ["O", 0.5349, 0.0671, 0.8732], ["O", 0.8819, 0.3612, 0.9655], ["O", 0.799, 0.4834, 0.7307], ["La", 0.6775, 0.1044, 0.0063], ["La", 0.5126, 0.2253, 0.7325], ["O", 0.871, 0.6984, 0.7023], ["O", 0.2638, 0.7222, 0.1831], ["O", 0.4204, 0.7345, 0.7385], ["La", 0.4092, 0.3904, 0.4837], ["O", 0.9071, 0.8343, 0.0433], ["La", 0.4975, 0.5575, 0.7371], ["La", 0.8301, 0.1678, 0.3133], ["La", 0.7176, 0.4688, 0.9478], ["La", 0.5231, 0.9106, 0.7381], ["O", 0.5525, 0.391, 0.6117], ["O", 0.6678, 0.8944, 0.0065], ["O", 0.4678, 0.5215, 0.2993], ["O", 0.9255, 0.483, 0.5108], ["La", 0.3538, 0.8832, 0.2776], ["O", 0.6996, 0.6405, 0.842], ["O", 0.9957, 0.2508, 0.7993], ["La", 0.4134, 0.3473, 0.9985], ["La", 0.3486, 0.0451, 0.9594], ["O", 0.4696, 0.0545, 0.6228]]}, "run_times": ["r²SCAN and HSE06 on the channel's crystal in our DFT code (8 atoms): 8 s on 16 vCPUs (Intel Xeon).", "melt, quench and vibrations of the glass with PET-MAD, 6 runs (97 atoms): 786 to 857 s each on 4 vCPUs (Intel Xeon).", "r²SCAN relaxation of the glass in our DFT code, 6 runs (97 atoms): 129 to 767 s each on 16 vCPUs (AMD EPYC, Intel Xeon).", "levels of the glass in our DFT code, once with HSE06 and twice with dielectric-dependent PBE0, 6 runs (97 atoms): 252 to 488 s each on 16 vCPUs (AMD EPYC, Intel Xeon).", "melt and quench of the insulator on the channel with PET-MAD, 10 runs (264 atoms): 688 to 2,814 s each on 16 vCPUs (AMD EPYC, Intel Xeon).", "r²SCAN relaxation of the stack in our DFT code, 10 runs (360 atoms): 209 to 677 s each on 16 vCPUs (Intel Xeon)."]}